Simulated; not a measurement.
{"series": "On fluorinated β-Ga₂O₃(010), with 11.6 F per nm², one Ga atom takes one hfac after another", "what_changes": "their number", "about": "These values are gathered from the members' own records, and the series may have further members that aren't given here. A pair of members is compared in the methods that have both. The methods disagree on it if two put it in opposite orders, each by more than any stated margin, and it's otherwise too close to tell if one is within that margin. Signs are counted likewise. A percentage is null where the mean size is within the margin. Agreement between methods doesn't show that they're right.", "quantities": [{"quantity": "the energy to take up the last ligand from its acid, in eV", "methods_and_checks": ["A model of a step in thermal atomic layer etching. Materials and reagents are varied systematically, so this pair needn't be a known or workable etch. Each value is the energy of its equation's right side less the left, so a large positive one is a very unfavourable step. What isn't in square brackets is a gas. Each gas is the one written molecule, though some would condense or form dimers, as those of Al and Ga do strongly. Plane-wave PAW DFT, with no zero-point terms. Learned potentials proposed the structures, r²SCAN+rVV10 converged them, and any other method is a single point on those. RPBE has no dispersion term, so can put a state that dispersion binds, as it does a large adsorbed molecule, far too high. This sort missed our check against the temperatures at which chlorosilanes and TiCl₄ begin to etch fluoride powders, which tests only an order. Over 17 cases, the energy of an atom's whole removal from one flat face in r²SCAN+rVV10 put 28 of 38 like pairs (74%) in the measured order, where the mark was 75% and chance gives 50%. Those cases rest on seven slabs, and no other ligand or sort of surface was tested. With two or more ligands on the atom, one search alone can miss a far lower form. "], "members": [{"member": "1", "note": "[surface] + Hhfac → [Ga with 1 hfac] + HF. hfac is hexafluoroacetylacetonate. By a learned potential, the surface with 1 hfac on its Ga atom and 1 F fewer is metastable by about 0.4 eV. The whole face can rebuild to a lower form.", "r²SCAN+rVV10": -0.73, "HSE06-D3(BJ)": -0.59, "rev-vdW-DF2": -0.43, "RPBE": 0.51, "ωB97M-V": -0.74}, {"member": "2", "note": "[Ga with 1 hfac] + Hhfac → [Ga with 2 hfac] + HF. hfac is hexafluoroacetylacetonate. By a learned potential, the surface with 2 hfac on its Ga atom and 2 F fewer is metastable by about 1.5 eV. The whole face can rebuild to a lower form.", "r²SCAN+rVV10": 0.28, "HSE06-D3(BJ)": 0.57, "rev-vdW-DF2": 0.6, "RPBE": 2.07, "ωB97M-V": 0.31}, {"member": "3", "note": "[Ga with 2 hfac] + Hhfac → [Ga with 3 hfac] + HF. With 3 hfac, the Ga atom has moved 5.3 Å from its site, and is already partly removed. hfac is hexafluoroacetylacetonate. By a learned potential, the surface with 3 hfac on its Ga atom and 3 F fewer is metastable by about 2.5 eV. The whole face can rebuild to a lower form. Its own record lists a doubt.", "r²SCAN+rVV10": 0.62, "HSE06-D3(BJ)": 0.59, "rev-vdW-DF2": 0.55, "RPBE": 1.08, "ωB97M-V": 0.48}], "agreement": {"margin": 0.03, "all methods but RPBE": {"on_each_member's_sign": {"agree": 3, "disagree": 0}, "on_each_pair's_order": {"agree": 2, "disagree": 1}}, "all methods": {"on_each_member's_sign": {"agree": 2, "disagree": 1}, "on_each_pair's_order": {"agree": 2, "disagree": 1}}, "HSE06-D3(BJ) against r²SCAN+rVV10": {"on_each_member's_sign": {"agree": 3, "disagree": 0}, "on_each_pair's_order": {"agree": 2, "disagree": 0, "too_close_to_tell": 1}, "mean_difference": 0.133, "mean_absolute_difference_as_percent_of_the_mean_size": 28.2, "mean_absolute_difference_in_changes_between_members_as_percent_of_their_mean_size": 23.7}, "rev-vdW-DF2 against r²SCAN+rVV10": {"on_each_member's_sign": {"agree": 3, "disagree": 0}, "on_each_pair's_order": {"agree": 2, "disagree": 1}, "mean_difference": 0.183, "mean_absolute_difference_as_percent_of_the_mean_size": 42.3, "mean_absolute_difference_in_changes_between_members_as_percent_of_their_mean_size": 28.9}, "ωB97M-V against r²SCAN+rVV10": {"on_each_member's_sign": {"agree": 3, "disagree": 0}, "on_each_pair's_order": {"agree": 3, "disagree": 0}, "mean_difference": -0.04, "mean_absolute_difference_as_percent_of_the_mean_size": 11.0, "mean_absolute_difference_in_changes_between_members_as_percent_of_their_mean_size": 12.6}, "RPBE against r²SCAN+rVV10": {"on_each_member's_sign": {"agree": 2, "disagree": 1}, "on_each_pair's_order": {"agree": 2, "disagree": 1}, "mean_difference": 1.16, "mean_absolute_difference_as_percent_of_the_mean_size": 214.1, "mean_absolute_difference_in_changes_between_members_as_percent_of_their_mean_size": 98.5}}}, {"quantity": "the energy for the atom to leave with its ligands, in eV", "methods_and_checks": ["A model of a step in thermal atomic layer etching. Materials and reagents are varied systematically, so this pair needn't be a known or workable etch. Each value is the energy of its equation's right side less the left, so a large positive one is a very unfavourable step. What isn't in square brackets is a gas. Each gas is the one written molecule, though some would condense or form dimers, as those of Al and Ga do strongly. Plane-wave PAW DFT, with no zero-point terms. Learned potentials proposed the structures, r²SCAN+rVV10 converged them, and any other method is a single point on those. RPBE has no dispersion term, so can put a state that dispersion binds, as it does a large adsorbed molecule, far too high. This sort missed our check against the temperatures at which chlorosilanes and TiCl₄ begin to etch fluoride powders, which tests only an order. Over 17 cases, the energy of an atom's whole removal from one flat face in r²SCAN+rVV10 put 28 of 38 like pairs (74%) in the measured order, where the mark was 75% and chance gives 50%. Those cases rest on seven slabs, and no other ligand or sort of surface was tested. With two or more ligands on the atom, one search alone can miss a far lower form. "], "members": [{"member": "1", "note": "[Ga with 1 hfac] → [vacancy] + GaF₂(hfac). By a learned potential, the surface with 1 hfac on its Ga atom and 1 F fewer is metastable by about 0.4 eV. In r²SCAN+rVV10 the vacancy can heal by 1.2 eV. The whole face can rebuild to a lower form.", "r²SCAN+rVV10": 4.85, "HSE06-D3(BJ)": 4.12, "rev-vdW-DF2": 3.73, "RPBE": 1.2, "ωB97M-V": 4.8}, {"member": "2", "note": "[Ga with 2 hfac] → [vacancy] + GaF(hfac)₂. By a learned potential, the surface with 2 hfac on its Ga atom and 2 F fewer is metastable by about 1.5 eV. In r²SCAN+rVV10 the vacancy can heal by 1.2 eV. The whole face can rebuild to a lower form.", "r²SCAN+rVV10": 4.35, "HSE06-D3(BJ)": 3.38, "rev-vdW-DF2": 3.02, "RPBE": -0.75, "ωB97M-V": 4.26}, {"member": "3", "note": "[Ga with 3 hfac] → [vacancy] + Ga(hfac)₃. With 3 hfac, the Ga atom has moved 5.3 Å from its site, and is already partly removed. By a learned potential, the surface with 3 hfac on its Ga atom and 3 F fewer is metastable by about 2.5 eV. In r²SCAN+rVV10 the vacancy can heal by 1.2 eV. The whole face can rebuild to a lower form. Its own record lists a doubt.", "r²SCAN+rVV10": 3.21, "HSE06-D3(BJ)": 2.35, "rev-vdW-DF2": 2.06, "RPBE": -1.82, "ωB97M-V": 3.25}], "agreement": {"margin": 0.03, "all methods but RPBE": {"on_each_member's_sign": {"agree": 3, "disagree": 0}, "on_each_pair's_order": {"agree": 3, "disagree": 0}}, "all methods": {"on_each_member's_sign": {"agree": 1, "disagree": 2}, "on_each_pair's_order": {"agree": 3, "disagree": 0}}, "HSE06-D3(BJ) against r²SCAN+rVV10": {"on_each_member's_sign": {"agree": 3, "disagree": 0}, "on_each_pair's_order": {"agree": 3, "disagree": 0}, "mean_difference": -0.853, "mean_absolute_difference_as_percent_of_the_mean_size": 20.6, "mean_absolute_difference_in_changes_between_members_as_percent_of_their_mean_size": 14.6}, "rev-vdW-DF2 against r²SCAN+rVV10": {"on_each_member's_sign": {"agree": 3, "disagree": 0}, "on_each_pair's_order": {"agree": 3, "disagree": 0}, "mean_difference": -1.2, "mean_absolute_difference_as_percent_of_the_mean_size": 29.0, "mean_absolute_difference_in_changes_between_members_as_percent_of_their_mean_size": 12.8}, "ωB97M-V against r²SCAN+rVV10": {"on_each_member's_sign": {"agree": 3, "disagree": 0}, "on_each_pair's_order": {"agree": 3, "disagree": 0}, "mean_difference": -0.0333, "mean_absolute_difference_as_percent_of_the_mean_size": 1.5, "mean_absolute_difference_in_changes_between_members_as_percent_of_their_mean_size": 7.9}, "RPBE against r²SCAN+rVV10": {"on_each_member's_sign": {"agree": 1, "disagree": 2}, "on_each_pair's_order": {"agree": 3, "disagree": 0}, "mean_difference": -4.59, "mean_absolute_difference_as_percent_of_the_mean_size": 111.0, "mean_absolute_difference_in_changes_between_members_as_percent_of_their_mean_size": 88.4}}}, {"quantity": "the energy of the whole removal from this site, in eV", "methods_and_checks": ["A model of a step in thermal atomic layer etching. Materials and reagents are varied systematically, so this pair needn't be a known or workable etch. Each value is the energy of its equation's right side less the left, so a large positive one is a very unfavourable step. What isn't in square brackets is a gas. Each gas is the one written molecule, though some would condense or form dimers, as those of Al and Ga do strongly. Plane-wave PAW DFT, with no zero-point terms. Learned potentials proposed the structures, r²SCAN+rVV10 converged them, and any other method is a single point on those. RPBE has no dispersion term, so can put a state that dispersion binds, as it does a large adsorbed molecule, far too high. This sort missed our check against the temperatures at which chlorosilanes and TiCl₄ begin to etch fluoride powders, which tests only an order. Over 17 cases, the energy of an atom's whole removal from one flat face in r²SCAN+rVV10 put 28 of 38 like pairs (74%) in the measured order, where the mark was 75% and chance gives 50%. Those cases rest on seven slabs, and no other ligand or sort of surface was tested. With two or more ligands on the atom, one search alone can miss a far lower form. "], "members": [{"member": "1", "note": "[surface] + Hhfac → [vacancy] + GaF₂(hfac) + HF. In r²SCAN+rVV10 the vacancy can heal by 1.2 eV. The whole face can rebuild to a lower form.", "r²SCAN+rVV10": 4.12, "HSE06-D3(BJ)": 3.53, "rev-vdW-DF2": 3.3, "RPBE": 1.71, "ωB97M-V": 4.07}, {"member": "2", "note": "[surface] + 2 Hhfac → [vacancy] + GaF(hfac)₂ + 2 HF. In r²SCAN+rVV10 the vacancy can heal by 1.2 eV. The whole face can rebuild to a lower form.", "r²SCAN+rVV10": 3.89, "HSE06-D3(BJ)": 3.36, "rev-vdW-DF2": 3.2, "RPBE": 1.83, "ωB97M-V": 3.84}, {"member": "3", "note": "[surface] + 3 Hhfac → [vacancy] + Ga(hfac)₃ + 3 HF. In r²SCAN+rVV10 the vacancy can heal by 1.2 eV. The whole face can rebuild to a lower form. Its own record lists a doubt.", "r²SCAN+rVV10": 3.37, "HSE06-D3(BJ)": 2.93, "rev-vdW-DF2": 2.79, "RPBE": 1.84, "ωB97M-V": 3.31}], "agreement": {"margin": 0.03, "all methods but RPBE": {"on_each_member's_sign": {"agree": 3, "disagree": 0}, "on_each_pair's_order": {"agree": 3, "disagree": 0}}, "all methods": {"on_each_member's_sign": {"agree": 3, "disagree": 0}, "on_each_pair's_order": {"agree": 0, "disagree": 2, "too_close_to_tell": 1}}, "HSE06-D3(BJ) against r²SCAN+rVV10": {"on_each_member's_sign": {"agree": 3, "disagree": 0}, "on_each_pair's_order": {"agree": 3, "disagree": 0}, "mean_difference": -0.52, "mean_absolute_difference_as_percent_of_the_mean_size": 13.7, "mean_absolute_difference_in_changes_between_members_as_percent_of_their_mean_size": 20.0}, "rev-vdW-DF2 against r²SCAN+rVV10": {"on_each_member's_sign": {"agree": 3, "disagree": 0}, "on_each_pair's_order": {"agree": 3, "disagree": 0}, "mean_difference": -0.697, "mean_absolute_difference_as_percent_of_the_mean_size": 18.4, "mean_absolute_difference_in_changes_between_members_as_percent_of_their_mean_size": 32.0}, "ωB97M-V against r²SCAN+rVV10": {"on_each_member's_sign": {"agree": 3, "disagree": 0}, "on_each_pair's_order": {"agree": 3, "disagree": 0}, "mean_difference": -0.0533, "mean_absolute_difference_as_percent_of_the_mean_size": 1.4, "mean_absolute_difference_in_changes_between_members_as_percent_of_their_mean_size": 1.3}, "RPBE against r²SCAN+rVV10": {"on_each_member's_sign": {"agree": 3, "disagree": 0}, "on_each_pair's_order": {"agree": 0, "disagree": 2, "too_close_to_tell": 1}, "mean_difference": -2.0, "mean_absolute_difference_as_percent_of_the_mean_size": 52.7, "mean_absolute_difference_in_changes_between_members_as_percent_of_their_mean_size": 117.3}}}]}